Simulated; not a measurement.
{"formula": "Rb5TcO4F2", "space_group": "Amm2", "property": "refractive index and optical absorption", "method": {"name": "r²SCAN by independent particles, moved to HSE06's gap, without excitons, local fields, phonons or spin–orbit coupling", "program": "dft", "known_error": "We have no test on magnets, and in our tests on 54 other crystals with direct gaps over 1.2 eV, it missed the refractive index measured below the gap by 3% on average."}, "notes": ["In a magnet one shift for all transitions is crude, and those within an ion's own shell, which colour many such crystals, are missing.", "The onsets share the error of HSE06's gap. In our one test on a magnet of a 4d or 5d metal HSE06's gap was about 2 eV wider than the measured one, and in 44 magnetic insulators of 3d metals it missed by 0.7 eV on average.", "The remaining notes are on the crystal's structure and ground state.", "r²SCAN can choose the wrong magnetic order, or give one to a crystal that really has none."], "caution": "Some of these results are doubtful; see the notes after them.", "values": {"refractive_index_at_long_wavelengths": 1.64, "electronic_permittivity": 2.69, "refractive_index_at_589_nm": 1.68, "refractive_index_at_589_nm_by_polarisation": {"along a": 1.67, "along b": 1.66, "along c": 1.7}, "birefringence_at_long_wavelengths": 0.023, "birefringence_at_589_nm": 0.034, "abbe_number": null, "onset_of_direct_absorption_at_1_per_μm_eV": 2.85, "onset_above_band_gap_eV": 0.49, "onset_of_direct_absorption_at_10_per_μm_eV": 5.91, "direct_absorption_at_589_nm_per_μm": 0, "efficiency_of_an_ideal_solar_cell_0.5_μm_thick_by_direct_absorption_percent": 6.7}, "structure": {"cell": {"a": 8.082, "b": 10.035, "c": 6.61}, "sites": [["Rb", "2a", 0, 0, 0], ["Rb", "8f", 0.2621, 0.1856, 0.4858], ["Tc", "2b", 0.5, 0, -0.0106], ["O", "4c", 0.316, 0, 0.151], ["O", "4e", 0.5, 0.1434, 0.8161], ["F", "4d", 0, 0.22, 0.7461]], "relaxed_in": "r²SCAN", "starting_structure": "a calculated one from the Alexandria database"}, "ground_state": {"method": "r²SCAN", "program": "dft", "energy_above_hull_meV_per_atom": 20, "magnetic_order": "antiferromagnetic"}, "notes_on_the_results": {"notes": ["Every transition is moved up by 1.17 eV, which makes the least direct gap 2.41 eV, as in HSE06. The band gap in HSE06 is 2.36 eV, and without phonons nothing is absorbed between the two.", "The transition across r²SCAN's least direct gap is forbidden or nearly so: its Kane energy 2|p|²/m is under 0.01 eV. No transition at that point up to 3.0 eV higher has a mean Kane energy of 1 eV.", "Direct absorption that is under 1 per μm, but can still matter in a thick piece, begins at the least direct gap of 2.41 eV.", "Some polarisation reaches 1 per μm at 2.71 eV, and at 3.05 eV all of them do, a spread of 0.34 eV. By axis, it is first reached at 3.05 eV along a, 2.95 eV along b and 2.71 eV along c.", "Up to 9 eV, the mean ε₂, smoothed by 0.1 eV, has 5 peaks, of which the lowest in energy and the most prominent are 0.44 at 3.4 eV, 2.3 at 6.1 eV, 2.7 at 6.8 eV and 2.3 at 8.2 eV.", "The mean index rises by 0.0480 from 656 to 486 nm, for an Abbe number of 14.1, which doesn't count, since the crystal absorbs at or near those wavelengths.", "Sunlight (AM1.5G) offers 8.1 mA/cm² above the band gap of 2.36 eV, of which a film 500 nm thick on a mirror, with no reflection at its front, absorbs 3.6 by direct transitions. With only the radiative loss of a perfect absorber with that gap, a film's efficiency would be 6.7%.", "The order of its spins splits polarisations that the given structure makes alike, so the spread of the onsets is unsure, and the birefringence may owe something to that order.", "The remaining notes are on the crystal's structure and ground state.", "Without a U, the gap in r²SCAN of a compound with moments on an open d shell can be several times too narrow."]}, "run_times": {"this_property": ["HSE06 single point with band energies (24 atoms, 18 k-points, bands at 6 k-points, spin-polarised): 72 s on 16 vCPUs (Intel Xeon).", "r²SCAN single point with independent-particle optics (24 atoms, 90 k-points, 208 bands, k·p interpolation between the k-points, spin-polarised): 5.0 min on 16 vCPUs (Intel Xeon).", "r²SCAN single point with independent-particle optics (24 atoms, 90 k-points, 1 k-point for the optics, 45 empty bands, spin-polarised): 49 s on 16 vCPUs (AMD EPYC).", "Together these used 1.9 vCPU-hours."]}}